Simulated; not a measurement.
{"formula": "UO2", "space_group": "Fm-3m", "property": "relaxed structure and ground state", "method": {"name": "revPBE+D3", "program": "dft", "in_general": "The crystal is relaxed with density functional theory in a plane-wave PAW code, using revPBE+D3, with spin. That is revPBE, a GGA functional, with the D3(BJ) correction for dispersion forces. DFT starts from a learned potential's guess (PET-MAD or PET-OMat) where that lies near the starting structure, and from the starting structure too where the guess goes far. A few collinear magnetic orders are tried wherever a moment survives, and the relaxation keeps the starting symmetry unless such an order lowers it. All this is at 0 K, for perfectly ordered crystals, without zero-point energy, spin–orbit coupling or a Hubbard U.", "caveats": ["The moments on uranium are the spins alone, without the orbital moment, which opposes the spin and is usually as large or larger. The real moments on uranium, and their order, may be quite different, or they may vanish.", "The ground state's runs didn't search the filling of the open d or f shell, so a state of lower energy, perhaps with a gap, may have been missed."]}, "notes": ["The moments on uranium are the spins alone, without the orbital moment, which opposes the spin and is usually as large or larger. The real moments on uranium, and their order, may be quite different, or they may vanish.", "Uranium has no stable isotope, so this crystal is radioactive."], "caution": "Some of these results are doubtful; see the notes after them.", "values": {"volume_Å3_per_atom": 13.05, "density_g_per_cm3": 11.45, "formation_energy_eV_per_atom": -3.103, "band_gap_eV": 0.0, "magnetic_order": "ferromagnetic", "net_spin_moment_μB_per_formula_unit": 2.0, "largest_atomic_spin_moment_μB": 1.66}, "structure": {"cell": {"a": 5.39}, "sites": [["U", "4a", 0, 0, 0], ["O", "8c", 0.25, 0.25, 0.25]], "relaxed_in": "revPBE+D3", "starting_structure": "a measured one from the Crystallography Open Database", "before_relaxation": {"space_group": "Fm-3m", "cell": {"a": 5.468}, "sites": [["U", "4a", 0, 0, 0], ["O", "8c", 0.25, 0.25, 0.25]]}}, "measured": ["Measured at an unlisted temperature: a = 5.468 Å (Wyckoff, Crystal Structures, volume 1, 1963; COD 9009049). The relaxed volume is 4.2% smaller."], "notes_on_the_results": {"notes": ["Relaxed UO₂: space group Fm-3m, 3 atoms in the primitive cell, 13.05 Å³ per atom, 11.45 g/cm³", "Neighbours: U has 8 O at 2.33 Å [UO₈ cube]. O has 4 U at 2.33 Å. The shortest U–U distance is 3.81 Å.", "Formation energy: −3.103 eV per atom, from α-U (space group Cmcm) and O₂ molecules.", "Magnetism: ferromagnetic, with a net moment of 2.00 μB per formula unit (μ₀M = 0.595 T). The moments within atomic spheres, whose radii are about 0.4 of each atom's shortest bond and so grow with it, are U 1.66, O −0.05 μB.", "This is the lowest state found from 15 collinear starts. On the structure relaxed from parallel spins, rougher runs with fewer k-points give the states these energies in meV per U, by the share of U–U pairs that are opposed: parallel, 0; 1/4 at 3.81 Å and half at 5.39 Å, +52; 1/3 at 3.81 Å and 1/3 at 5.39 Å, +85; half at 3.81 Å and all at 5.39 Å, +118. With each relaxed and with the full k-points, the best other state of short period lies 114 meV per U higher. An order that turns over less often, as with two layers up and two down, or unevenly, as with one spin in four, lies closer to parallel spins, at +50 meV per U with the full k-points, but isn't counted as the best other state. At least one more order whose period is longer than the shortest in its direction lies closer too, and isn't counted either. The list leaves out further states, from +144 up.", "The fillings of the 5f orbitals in these states weren't compared, so some of the difference between them may not be a coupling of the spins. A test from parallel spins can end in the filling that they have here, and so can't rule that out.", "Band gap (revPBE+D3): none, so it is a metal. The density of states at the Fermi level, averaged over about 0.1 eV, is 1.74 per eV per atom. Its spin polarisation is 100%, in favour of the majority spin. It is a half-metal: the minority spin has a gap of 3.98 eV, with the Fermi level 3.57 eV above the gap's lower edge. But revPBE puts the filled 5f levels of uranium too high and the empty ones too low, which can close a gap, and makes what is said of the two spins unreliable. Such salts are usually insulators, so the real crystal may well have a gap."], "on_the_method": {"caveats": ["Band gap (revPBE+D3): none, so it is a metal. The density of states at the Fermi level, averaged over about 0.1 eV, is 1.74 per eV per atom. Its spin polarisation is 100%, in favour of the majority spin. It is a half-metal: the minority spin has a gap of 3.98 eV, with the Fermi level 3.57 eV above the gap's lower edge. But revPBE puts the filled 5f levels of uranium too high and the empty ones too low, which can close a gap, and makes what is said of the two spins unreliable. Such salts are usually insulators, so the real crystal may well have a gap."]}}, "run_times": {"this_calculation": ["revPBE+D3 single point, 20 runs: from 1 s (3 atoms, 6×6×6 k-mesh, spin-polarised) to 54 s (12 atoms, 675 k-points, spin-polarised) on 4 vCPUs (AMD EPYC), summing to 2.5 min.", "revPBE+D3 relaxation, 3 runs (spin-polarised): from 5 s (3 atoms, 1,024 k-points, 5 steps) to 13 s (6 atoms, 500 k-points, 6 steps) on 4 vCPUs (AMD EPYC), summing to 30 s.", "revPBE+D3 relaxation (12 atoms, 256 k-points, spin-polarised, 6 steps): 11 s on 16 vCPUs (AMD EPYC).", "revPBE+D3 single point with band energies, 3 runs (3 atoms, 5,488 k-points, spin-polarised): from 7 s (bands at 30 k-points) to 9 s (bands at 177 k-points) on 4 vCPUs (AMD EPYC), summing to 23 s.", "s-dftd3, D3 dispersion energies at several volumes (3 atoms): 1 s on 4 vCPUs (Intel Xeon).", "Together these used 16 vCPU-minutes."]}}